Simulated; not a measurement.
{"formula": "CsKNaAs", "space_group": "P-3m1", "property": "refractive index and optical absorption", "method": {"name": "r²SCAN+rVV10 by independent particles, moved to HSE06's gap, without excitons, local fields, phonons or spin–orbit coupling", "program": "dft", "known_error": "In our tests on 54 crystals with direct gaps over 1.2 eV, it missed the refractive index measured below the gap by 3% on average, while Abbe numbers were about a quarter too high, and absorption near the edge was often only half the measured."}, "caution": "Some of these results are doubtful; see the notes after them.", "structure": {"cell": {"a": 5.352, "c": 11.432}, "sites": [["Cs", "2d", "1/3", "2/3", 0.0994], ["K", "2d", "1/3", "2/3", 0.4212], ["Na", "2c", 0, 0, 0.2818], ["As", "2d", "1/3", "2/3", 0.7255]], "relaxed_in": "r²SCAN+rVV10", "starting_structure": "a calculated one from the Open Quantum Materials Database"}, "values": {"refractive_index_at_long_wavelengths": 2.59, "electronic_permittivity": 6.72, "refractive_index_at_589_nm": 2.92, "refractive_index_at_589_nm_by_polarisation": {"across c": 2.91, "along c": 2.98}, "birefringence_at_long_wavelengths": 0.05, "birefringence_at_589_nm": 0.068, "abbe_number": null, "onset_of_direct_absorption_at_1_per_μm_eV": 1.13, "onset_above_band_gap_eV": 0.23, "onset_of_direct_absorption_at_10_per_μm_eV": 1.9, "direct_absorption_at_589_nm_per_μm": 33, "efficiency_of_an_ideal_solar_cell_0.5_μm_thick_by_direct_absorption_percent": 24.0}, "ground_state": {"method": "r²SCAN+rVV10", "program": "dft", "energy_above_hull_meV_per_atom": 0, "magnetic_order": "none"}, "notes_on_the_results": {"notes": ["Every transition is moved up by 0.22 eV, which makes the least direct gap 0.90 eV, as in HSE06. That is also its band gap.", "The transition across r²SCAN+rVV10's least direct gap, at Γ, is forbidden or nearly so: its Kane energy 2|p|²/m is under 0.01 eV. The first transition at that point whose mean Kane energy is 1 eV or more lies 0.20 eV higher.", "Some polarisation reaches 1 per μm at 1.12 eV, and at 1.32 eV all of them do, a spread of 0.20 eV. By axis, it is first reached at 1.12 eV across c and 1.32 eV along c.", "Up to 8 eV, the mean ε₂, smoothed by 0.1 eV, has 5 peaks, of which the lowest in energy and the most prominent are 8.2 at 2.1 eV, 7.4 at 2.7 eV, 6.8 at 3.3 eV and 8.1 at 4.2 eV.", "Light of 589 nm lies above the direct gap, so the index there is the real part of a complex one, which we haven't tested and which can change fast with the wavelength. The mean index doesn't rise from 656 nm to 486, where it is 3.45 and 2.80, so it has no Abbe number.", "Sunlight (AM1.5G) offers 52.1 mA/cm² above the band gap of 0.90 eV, of which a film 500 nm thick on a mirror, with no reflection at its front, absorbs 42.5. With only the radiative loss of a perfect absorber with that gap, a film's efficiency would be 24.0%.", "Spin–orbit coupling, which is left out, narrows the band gap by 0.07 eV, and may move the onsets by as much.", "The onsets share the error of HSE06's gap. In our tests on 27 semiconductors to which it gave under 1 eV, HSE06 missed the measured gap by 0.2 eV on average.", "The remaining notes are on the crystal's structure and ground state.", "At its size, the gap in r²SCAN+rVV10 is typically 20 to 40% too narrow, by our tests, and can be under half the real one."]}, "run_times": {"this_property": ["HSE06 single point with band energies (8 atoms, 75 k-points, bands at 6 k-points): 27 s on 16 vCPUs (AMD EPYC).", "r²SCAN+rVV10 single point with independent-particle optics (8 atoms, 144 k-points, 91 bands, k·p interpolation between the k-points): 36 s on 4 vCPUs (AMD EPYC).", "r²SCAN+rVV10 single point with independent-particle optics (8 atoms, 144 k-points, 1 k-point for the optics, 14 empty bands): 22 s on 4 vCPUs (AMD EPYC).", "Together these used 11 vCPU-minutes."]}}